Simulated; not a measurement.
{"formula": "Pd3In", "space_group": "I4/mmm", "property": "plasma frequency and Fermi velocity", "method": {"name": "r²SCAN", "program": "The DFT code and BoltzTraP2 26.3.1", "known_error": "In our tests on 28 metals, its plasma frequencies missed the measured ones by 13% in the median and were mostly too high, most of all in the magnets Fe and FeSn, at 1.7 and 2.6 times the measured."}, "notes": ["BoltzTraP2 interpolated the bands from 301 irreducible k-points. The sums over the Fermi surface are at 300 K, without spin–orbit coupling. The plasma frequency is Drude's, unscreened. All electrons are taken to have one mean free path λ, which isn't calculated. Correlations that make electrons heavier are left out."], "caution": "The crystal's structure or ground state is in some doubt; see the notes after the results.", "structure": {"cell": {"a": 4.122, "c": 7.527}, "sites": [["Pd", "2a", 0, 0, 0], ["Pd", "4d", 0, 0.5, 0.25], ["In", "2b", 0, 0, 0.5]], "relaxed_in": "r²SCAN", "starting_structure": "a calculated one from the Materials Project"}, "values": {"plasma_frequency_eV": 5.89, "rms_fermi_velocity_1e5_m_per_s": 7.9, "resistivity_times_mean_free_path_1e-16_ohm_m2": 11.4, "lowest_plasma_frequency_eV": 5.55, "highest_plasma_frequency_eV": 6.52, "resistivity_times_mean_free_path_along_best_axis_1e-16_ohm_m2": 9.2, "resistivity_times_mean_free_path_along_worst_axis_1e-16_ohm_m2": 13.0}, "ground_state": {"method": "r²SCAN", "program": "dft", "energy_above_hull_meV_per_atom": 6, "magnetic_order": "none"}, "notes_on_the_results": {"notes": ["The plasma frequency is 5.55 eV in the ab plane and 6.52 along c, with a root mean square of 5.89.", "The resistivity times λ is 13.0 × 10⁻¹⁶ Ω m² in the ab plane and 9.20 along c, with a harmonic mean of 11.4.", "The remaining notes are on the crystal's structure and ground state.", "The crystal lies 6 meV per atom above another structure of this formula, one from the Materials Project in space group I4/mmm too but with its atoms arranged differently."]}, "run_times": {"this_property": ["r²SCAN single point with band energies, 3 runs (4 atoms, 800 k-points): from 10 s (bands at 320 k-points) to 20 s (bands at 301 k-points) on 4 vCPUs (AMD EPYC), summing to 42 s.", "BoltzTraP2, band interpolation and Boltzmann transport, 2 runs (4 atoms, 4 bands): 9 s (301 irreducible k-points) and 10 s (114 irreducible k-points) on 4 vCPUs (AMD EPYC).", "Together these used 4.1 vCPU-minutes."]}}